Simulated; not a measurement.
{"formula": "ZrPt7Si2", "space_group": "I4/mmm", "property": "optical response and colour of a metal", "method": {"name": "r²SCAN", "program": "dft", "known_error": "In our tests on 21 metals, its reflectance near 633 nm missed the measured one by 4 percentage points in the median, but by 19 to 28 in copper, TiN and AuAl₂, and in an earlier test by 38 in VN."}, "notes": ["The spectrum is that of independent particles, without local fields or spin–orbit coupling. The free electrons' damping isn't calculated, but taken as 0.1 eV. The transitions between bands are smeared by 0.1 eV, and their lifetimes, which would smooth peaks and dips, are left out.", "A reflectance is a flat surface's at normal incidence, and the colour is that of its mirror reflection in daylight. They and ε are means over polarisations. The film is free-standing and has that mean ε, and the sunlight is AM1.5G. The sphere is far smaller than the wavelength, and a value for a range is a mean over photon energy.", "The lowest plasmon is taken as the first energy at which ε₁ rises through zero with an ε₂ under 2, or under 5 if that zero is sharp. The strongest peak of energy loss can lie far higher. Over 8 eV ε₁ often grazes zero, so the plasmon can be many eV wide, and another zero could have counted. Its energy hasn't been tested against measurement."], "structure": {"cell": {"a": 3.991, "c": 19.793}, "sites": [["Zr", "2a", 0, 0, 0], ["Pt", "2b", 0, 0, 0.5], ["Pt", "4d", 0, 0.5, 0.25], ["Pt", "8g", 0, 0.5, 0.1038], ["Si", "4e", 0, 0, 0.3239]], "relaxed_in": "r²SCAN", "starting_structure": "a guess, made by putting other elements into another crystal's structure, and relaxing or resizing it with learned potentials"}, "values": {"unscreened_plasma_energy_of_free_electrons_eV": 4.44, "least_unscreened_plasma_energy_over_polarisations_eV": 3.83, "polarisation_of_plasmon_and_onset": "across c", "lowest_plasmon_eV": 17.39, "interband_onset_eV": null, "reflectance_percent": {"450 nm": 54, "550 nm": 59, "633 nm": 56, "650 nm": 55}, "permittivity_at_633_nm": {"ε1": 14, "ε2": 31}, "interband_ε2": {"0.5 eV": 19, "0.75 eV": 27, "1 eV": 28, "1.25 eV": 19, "1.5 eV": 21, "2 eV": 31, "3 eV": 18, "5 eV": 11}, "colour_CIELAB": {"L*": 81, "a*": -4, "b*": 3, "C*": 5}, "sunlight_absorbed_by_an_opaque_piece_percent": 44, "daylight_through_a_10_nm_film_percent": 13, "width_of_hyperbolic_range_eV": 0.0, "absorption_of_a_small_sphere_in_water_um2_per_um3": {"400 to 700 nm": 10, "700 to 1350 nm": 4.5}, "mean_interband_ε2_from_800_to_2500_nm": 23}, "ground_state": {"method": "r²SCAN", "program": "dft", "energy_above_hull_meV_per_atom": 3, "magnetic_order": "none"}, "notes_on_the_results": {"notes": ["The free electrons' plasma energy is 4.44 eV (4.7 across c and 3.8 along c). The plasmon is given for light polarised across c, where the crystal conducts best. That polarisation's ε₁ first rises through zero at 0.78 eV, but with an ε₂ of 31 that is too damped to count as a plasmon. The lowest zero that is sharp, or has little loss, is the plasmon at 17.39 eV.", "Up to 8 eV, the mean ε₂ of the transitions between bands has local peaks of 30 at 0.9 eV and 34 at 2.3 eV. For light polarised across c, the ε₂ of the transitions between bands is already over 1 at 0.3 eV, the lowest energy that is looked at, so no onset is given. A clear window, in which it stays under 1 just above the plasmon, is looked for only where the plasmon lies under 5 eV.", "At 633 nm, depending on the polarisation, it reflects 55% across c and 58% along c, a contrast of 3 points.", "The absorption of a small sphere of it in water has no strong, clear peak between 0.5 and 5 eV, but rises to 49 μm² per μm³ by 5 eV. The sphere's plasmon needs ε₁ near −3.5 and a small ε₂.", "From 4.36 eV to 5.09 eV, ε₁ is negative for one polarisation and positive for another, and that is the widest of several such stretches. But to count as hyperbolic it has to be larger in size than ε₂ in both, and no such range is 0.05 eV wide. Within that stretch it comes nearest at 4.88 eV, where ε is −2.6 + 11i across c and 2.6 + 11i along c."]}, "run_times": {"this_property": ["r²SCAN single point with independent-particle optics (10 atoms, 512 k-points, 162 bands, k·p interpolation between the k-points): 2.6 min on 4 vCPUs (AMD EPYC)."]}}